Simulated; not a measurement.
{"formula": "CuSO4·5H2O", "space_group": "P-1", "property": "the gap and the moments in a hybrid functional", "method": {"name": "a hybrid functional, starting from the crystal as relaxed in r²SCAN+rVV10", "program": "dft", "settings": {"hybrid": "r2SCAN0"}, "run_in": "r²SCAN0", "as_run": ["The DFT code calculated the crystal as relaxed in r²SCAN+rVV10, with no atom moved and in its magnetic order, in r²SCAN0, which has 25% exact exchange at every range, with the rest of exchange and correlation from r²SCAN."], "in_general": "Bands and any moments are made self-consistent in the hybrid from the ground state's magnetic order, with atoms held and without spin–orbit coupling. The less a crystal screens, the more exact exchange it needs. In our tests against 125 nonmagnetic solids' measured gaps, HSE06 was mostly nearer where PBE0 gave under 5 eV, which averaged 0.5 too wide. PBE0 was nearer above. Beyond 6.5 eV both fell short. The DFT code gives the levels and the moments, and our own scripts find the band edges among them."}, "notes": ["The DFT code calculated the crystal as relaxed in r²SCAN+rVV10, with no atom moved and in its magnetic order, in r²SCAN0, which has 25% exact exchange at every range, with the rest of exchange and correlation from r²SCAN."], "values": {"band_gap_by_r²SCAN0_in_eV": 6.17}, "structure": {"cell": {"a": 5.948, "b": 6.005, "c": 10.464, "alpha": 77.26, "beta": 82.44, "gamma": 72.66}, "sites": [["Cu", "1a", 0, 0, 0], ["Cu", "1g", 0, 0.5, 0.5], ["H", "2i", 0.0792, 0.1904, 0.7054], ["H", "2i", 0.1222, 0.3093, 0.0946], ["H", "2i", 0.16, 0.6358, 0.8835], ["H", "2i", 0.2237, 0.788, 0.5136], ["H", "2i", 0.24, 0.6039, 0.6489], ["H", "2i", 0.2988, 0.9026, 0.3063], ["H", "2i", 0.3293, 0.1703, 0.6247], ["H", "2i", 0.333, 0.0974, 0.3737], ["H", "2i", 0.3391, 0.1824, 0.8735], ["H", "2i", 0.4267, 0.8942, 0.8896], ["S", "2i", 0.3813, 0.5109, 0.216], ["O", "2i", 0.0165, 0.7329, 0.9242], ["O", "2i", 0.1356, 0.6929, 0.5789], ["O", "2i", 0.1572, 0.2052, 0.6173], ["O", "2i", 0.2106, 0.7491, 0.1874], ["O", "2i", 0.2909, 0.0345, 0.8967], ["O", "2i", 0.3388, 0.3949, 0.3531], ["O", "2i", 0.3662, 0.3617, 0.1237], ["O", "2i", 0.3699, 0.9248, 0.3797], ["O", "2i", 0.3747, 0.4585, 0.8008]], "relaxed_in": "r²SCAN+rVV10", "starting_structure": "a calculated one from the Materials Project"}, "notes_on_the_results": {"notes": ["Band gap (r²SCAN0): 6.17 eV, indirect, from the zone-boundary point k = (0, 0.5, 0.5) to the zone-boundary point k = (0.5, 0.5, 0.5). Both edges belong to the minority spin. The least direct gap within one spin is 6.19 eV, at the zone-boundary point k = (0, 0.5, 0.5). r²SCAN+rVV10's own gap is 1.59 eV, from the zone-boundary point k = (0, 0.5, 0.5) to the zone-boundary point k = (0.5, 0, 0), and its least direct gap within one spin is 1.61 eV. Here k is in the reciprocal axes of the conventional cell.", "Moments in r²SCAN0: Cu1 0.84 (0.77 before), Cu2 0.83 (0.74 before) μB, with a net moment of 1.00 μB per formula unit."]}, "run_times": {"this_calculation": ["r²SCAN0 single point with band energies (42 atoms, 24 k-points, bands at 5 k-points, spin-polarised): 1.9 min on 16 vCPUs (Intel Xeon)."]}}